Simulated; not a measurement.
{"material": "Na₀.₅Ag₀.₅SbO₃/LaGaO₃ on Na₀.₅Ag₀.₅SbO₃(001)", "family": "junctions of perovskite oxides", "design": {"substrate": "Na0.5Ag0.5SbO3", "face": "001", "first": "Na0.5Ag0.5SbO3", "second": "LaGaO3"}, "junction": "Na₀.₅Ag₀.₅SbO₃/LaGaO₃ on Na₀.₅Ag₀.₅SbO₃(001)", "structure": "perovskite", "substrate": "Na₀.₅Ag₀.₅SbO₃", "face": "(001)", "method": {"program": "dft", "version": "0.2.0 for most permittivities and relaxations of superlattices", "settings": "PAW at 520 eV. Each layer is relaxed in r²SCAN as a strained bulk crystal. Its band edges are those of a dielectric-dependent hybrid, which is PBE0 with its share of exact exchange set once to the inverse of the layer's electronic permittivity in r²SCAN. r²SCAN adds the shifts from a finer k-mesh and from spin–orbit coupling. The potentials at the atoms of an r²SCAN superlattice line up the two layers, whose middles are held while the interfaces relax, and the barriers are the mean of its two interfaces'."}, "check_against_measurements": {"summary": "The barrier for holes was compared with five measured junctions (Schafranek et al., 2011; Treske et al., 2015; Baniecki et al., 2017; Kim et al., 2019; Hoffmann et al., 2026), which are too few for a verdict. Two of the five are photoemission values that their authors think 0.3 and 0.4 eV too small, and two more junctions were left out since laboratories disagree. Its mean error was 0.58 eV in a value, more than the measured values' mean size of 0.34 eV, and 0.43 eV in a change between two junctions, which beats predicting no change (0.73 eV) only through one of the five. Two barriers calculated as 1.1 eV were measured as 0.16 and 0.30 eV, and one calculated as −0.54 eV as 0.15 eV. HSE06, which hadn't been chosen beforehand, did better on the same five, with 0.37 eV in a value and 0.16 eV in a change. The barrier for electrons did worse than predicting no change, with a mean error of 1.2 eV on six junctions, whose values were derived from valence offsets and gaps, or from tunnelling fits that their authors call underestimates (Kim et al., 2017 and 2019; Cho et al., 2021). Alloys and the gaps are unchecked.", "properties": {"barrier for holes": {"bar": "missed, with too few cases, an error in a change of 0.43 eV, against a bar of 0.35 and 0.73 for predicting no change, and an error in a value of 0.58 eV, against a bar of 0.17", "least_change_taken_as_resolved": "0.75 eV"}}, "failed": {"barrier for electrons": "an error in a change of 0.83 eV, against a bar of 0.13 and 0.27 for predicting no change"}}, "warnings": "An alloy is one small ordered cell, the interfaces are undoped, and the atoms don't vibrate. Whether a layer could be grown, or would relax its strain, separate or take another structure, is untested. Each bulk layer keeps a centre of inversion, so a ferroelectric is calculated unpolarised. The superlattice's free planes can polarise. In five junctions with a titanate, barring their moves in the plane changed the r²SCAN line-up by up to 0.05 eV. Relaxed in the DFT code's r²SCAN, eleven alloys' lattice constants lay from 0.1% below to 0.8% above the interpolated ones, so an alloy's strains can be out by that much. Two B cations in equal amounts are in rock-salt order, whose gap may be far from a random alloy's. The layers share an AO plane at one interface and a BO₂ plane at the other, and the barriers are the mean of the two. Those planes leave no charge even where the cations' valences differ, so any electron gas is left out.", "definitions": "The barrier for electrons is the second layer's conduction edge less the first's, and that for holes is the first's valence edge less the second's. Of the four methods, the last is the result, and the only one that the check against measurements speaks of. The substrate only sets the lattice in the plane. Strain is positive under tension, against a lattice that in an alloy is interpolated linearly between calculated ones.", "barriers_from_the_first_layer_into_the_second_eV": {"r²SCAN": {"electrons": 3.332, "holes": 0.727}, "HSE06": {"electrons": 3.617, "holes": 0.558}, "dielectric-dependent hybrid": {"electrons": 3.589, "holes": 0.658}, "that hybrid with spin–orbit coupling": {"electrons": 3.587, "holes": 0.709}}, "calculated_alignment": "straddling (type I)", "layers": [{"material": "Na₀.₅Ag₀.₅SbO₃", "is_an_ordered_model_of_an_alloy": true, "strains_along_the_cell_vectors_in_the_plane_percent": [0.0, 0.0], "principal_strains_in_the_plane_percent": [0.0, 0.0], "strain_along_the_growth_percent": 0.16, "mean_bonds_A": {"Sb–O": 1.989}, "mean_B_O_B_angles_degrees": {"in the plane": 153.7, "across the plane": 153.4}, "electronic_permittivity_r2scan": 4.91, "share_of_exact_exchange": 0.204, "orbitals_of_the_edges_r2scan": {"valence": {"O 2s": 0.006, "O 2p": 0.382, "Ag 4d": 0.608}, "conduction": {"O 2s": 0.188, "O 2p": 0.403, "Sb 5s": 0.291, "Na 3s": 0.045, "Ag 5s": 0.051, "Ag 4d": 0.02}}, "gap_eV": {"r²SCAN": 0.451, "HSE06": 1.371, "dielectric-dependent hybrid": 1.686, "that hybrid with spin–orbit coupling": 1.638}, "structure_before_relaxing_A": {"symbols": ["O", "O", "O", "O", "O", "O", "O", "O", "O", "O", "O", "O", "Sb", "Sb", "Sb", "Sb", "Na", "Ag", "Na", "Ag"], "cell": [[5.474, 0.0, 0.0], [0.0, 5.474, 0.0], [0.0, 0.0, 7.741]], "positions": [[1.23165, 1.50535, -0.193535], [3.96865, 1.23165, 0.193535], [1.50535, 4.24235, -0.193535], [4.24235, 3.96865, 0.193535], [0.273686, 0.0, 1.93525], [2.463314, 2.737, 1.93525], [1.23165, 1.50535, 4.064035], [3.96865, 1.23165, 3.676965], [1.50535, 4.24235, 4.064035], [4.24235, 3.96865, 3.676965], [-0.273686, 0.0, 5.80575], [3.010686, 2.737, 5.80575], [0.0, 0.0, 0.0], [2.737, 2.737, 0.0], [0.0, 0.0, 3.8705], [2.737, 2.737, 3.8705], [2.737, 0.0, 1.93525], [0.0, 2.737, 1.93525], [2.737, 0.0, 5.80575], [0.0, 2.737, 5.80575]]}, "structure_after_relaxing_A": {"symbols": ["O", "O", "O", "O", "O", "O", "O", "O", "O", "O", "O", "O", "Sb", "Sb", "Sb", "Sb", "Na", "Ag", "Na", "Ag"], "cell": [[5.474, 0.0, 0.0], [0.0, 5.474, 0.0], [0.0, 0.0, 7.753705]], "positions": [[1.185465, 1.547628, 7.369781], [3.854734, 1.126295, 0.271292], [1.619266, 4.347705, 7.482414], [4.288535, 3.926372, 0.383924], [0.451453, 0.141553, 1.938426], [2.295692, 2.773891, 1.938426], [1.185465, 1.547628, 4.260777], [3.854734, 1.126295, 3.605561], [1.619266, 4.347705, 4.148144], [4.288535, 3.926372, 3.492928], [5.022547, -0.141553, 5.815279], [3.178308, 2.700109, 5.815279], [-0.0, -0.0, -0.0], [2.737, 2.737, -0.0], [-0.0, -0.0, 3.876853], [2.737, 2.737, 3.876853], [2.772348, -0.163386, 1.938426], [-0.01386, 2.621721, 1.938426], [2.701652, 0.163386, 5.815279], [0.01386, 2.852279, 5.815279]]}}, {"material": "LaGaO₃", "is_an_ordered_model_of_an_alloy": false, "strains_along_the_cell_vectors_in_the_plane_percent": [-0.64, -0.64], "principal_strains_in_the_plane_percent": [-0.64, -0.64], "strain_along_the_growth_percent": 0.6, "mean_bonds_A": {"Ga–O": 1.975}, "mean_B_O_B_angles_degrees": {"in the plane": 159.7, "across the plane": 158.7}, "electronic_permittivity_r2scan": 4.62, "share_of_exact_exchange": 0.216, "orbitals_of_the_edges_r2scan": {"valence": {"O 2p": 0.929, "La 5p": 0.014, "La 5d": 0.043, "La 4f": 0.008}, "conduction": {"O 2s": 0.255, "O 2p": 0.091, "Ga 4s": 0.516, "La 5s": 0.014, "La 6s": 0.074, "La 5d": 0.04, "La 4f": 0.009}}, "gap_eV": {"r²SCAN": 4.51, "HSE06": 5.546, "dielectric-dependent hybrid": 5.933, "that hybrid with spin–orbit coupling": 5.933}, "structure_before_relaxing_A": {"symbols": ["O", "O", "O", "O", "O", "O", "O", "O", "O", "O", "O", "O", "Ga", "Ga", "Ga", "Ga", "La", "La", "La", "La"], "cell": [[5.474, 0.0, 0.0], [0.0, 5.474, 0.0], [0.0, 0.0, 7.819847]], "positions": [[1.23165, 1.50535, -0.195519], [3.96865, 1.23165, 0.195519], [1.50535, 4.24235, -0.195519], [4.24235, 3.96865, 0.195519], [0.273668, 0.0, 1.954962], [2.463332, 2.737, 1.954962], [1.23165, 1.50535, 4.105442], [3.96865, 1.23165, 3.714405], [1.50535, 4.24235, 4.105442], [4.24235, 3.96865, 3.714405], [-0.273668, 0.0, 5.864885], [3.010668, 2.737, 5.864885], [0.0, 0.0, 0.0], [2.737, 2.737, 0.0], [0.0, 0.0, 3.909923], [2.737, 2.737, 3.909923], [2.737, 0.0, 1.954962], [0.0, 2.737, 1.954962], [2.737, 0.0, 5.864885], [0.0, 2.737, 5.864885]]}, "structure_after_relaxing_A": {"symbols": ["O", "O", "O", "O", "O", "O", "O", "O", "O", "O", "O", "O", "Ga", "Ga", "Ga", "Ga", "La", "La", "La", "La"], "cell": [[5.474, 0.0, 0.0], [0.0, 5.474, 0.0], [0.0, 0.0, 7.836624]], "positions": [[1.229824, 1.510123, 7.553144], [3.966824, 1.226877, 0.28348], [1.507176, 4.247123, 7.553144], [4.244176, 3.963877, 0.28348], [0.366692, 0.04359, 1.959156], [2.370308, 2.78059, 1.959156], [1.229824, 1.510123, 4.201792], [3.966824, 1.226877, 3.634832], [1.507176, 4.247123, 4.201792], [4.244176, 3.963877, 3.634832], [5.107308, -0.04359, 5.877468], [3.103692, 2.69341, 5.877468], [0.0, -0.0, 0.0], [2.737, 2.737, 0.0], [0.0, -0.0, 3.918312], [2.737, 2.737, 3.918312], [2.768678, -0.114908, 1.959156], [-0.031678, 2.622092, 1.959156], [2.705322, 0.114908, 5.877468], [0.031678, 2.851908, 5.877468]]}}], "superlattice": {"thicknesses_A": {"LaGaO₃": 21.6, "Na₀.₅Ag₀.₅SbO₃": 25.2}, "atoms_held": [1, 3, 6, 8, 11, 14, 17, 20, 23, 26, 29, 31, 34, 36, 39, 42, 45, 48, 51, 53, 56, 59, 63, 66, 70, 73, 76, 79, 82, 85, 89, 92, 95, 98, 102, 105, 108, 111, 115, 118], "structure_before_relaxing_A": {"symbols": ["O", "O", "O", "O", "O", "O", "O", "O", "O", "O", "O", "O", "O", "O", "O", "O", "O", "O", "O", "O", "O", "O", "O", "O", "O", "O", "O", "O", "O", "O", "O", "O", "O", "Ga", "Ga", "Ga", "Ga", "Ga", "Ga", "Ga", "Ga", "Ga", "Ga", "Ga", "La", "La", "La", "La", "La", "La", "La", "La", "La", "La", "La", "O", "O", "O", "O", "O", "O", "O", "O", "O", "O", "O", "O", "O", "O", "O", "O", "O", "O", "O", "O", "O", "O", "O", "O", "O", "O", "O", "O", "O", "O", "O", "O", "O", "O", "O", "O", "O", "O", "O", "Sb", "Sb", "Sb", "Sb", "Sb", "Sb", "Sb", "Sb", "Sb", "Sb", "Sb", "Sb", "Sb", "Na", "Na", "Na", "Ag", "Ag", "Ag", "Na", "Na", "Na", "Na", "Ag", "Ag", "Ag"], "cell": [[5.474, 0.0, 0.0], [0.0, 5.474, 0.0], [0.0, 0.0, 46.750257]], "positions": [[1.229824, 1.510123, 46.466777], [1.229824, 1.510123, 7.553144], [1.229824, 1.510123, 15.389768], [3.966824, 1.226877, 8.120104], [3.966824, 1.226877, 15.956728], [1.507176, 4.247123, 46.466777], [1.507176, 4.247123, 7.553144], [1.507176, 4.247123, 15.389768], [4.244176, 3.963877, 8.120104], [4.244176, 3.963877, 15.956728], [0.366692, 0.04359, 1.959156], [0.366692, 0.04359, 9.79578], [0.366692, 0.04359, 17.632404], [2.370308, 2.78059, 1.959156], [2.370308, 2.78059, 9.79578], [2.370308, 2.78059, 17.632404], [1.229824, 1.510123, 4.201792], [1.229824, 1.510123, 12.038416], [1.229824, 1.510123, 19.87504], [3.966824, 1.226877, 3.634832], [3.966824, 1.226877, 11.471456], [3.966824, 1.226877, 19.30808], [1.507176, 4.247123, 4.201792], [1.507176, 4.247123, 12.038416], [1.507176, 4.247123, 19.87504], [4.244176, 3.963877, 3.634832], [4.244176, 3.963877, 11.471456], [4.244176, 3.963877, 19.30808], [5.107308, 5.43041, 5.877468], [5.107308, 5.43041, 13.714092], [3.103692, 2.69341, 5.877468], [3.103692, 2.69341, 13.714092], [3.103692, 2.69341, 21.550716], [0.0, 0.0, -0.0], [0.0, 0.0, 7.836624], [0.0, 0.0, 15.673248], [2.737, 2.737, 7.836624], [2.737, 2.737, 15.673248], [0.0, 0.0, 3.918312], [0.0, 0.0, 11.754936], [0.0, 0.0, 19.59156], [2.737, 2.737, 3.918312], [2.737, 2.737, 11.754936], [2.737, 2.737, 19.59156], [2.768678, 5.359092, 1.959156], [2.768678, 5.359092, 9.79578], [2.768678, 5.359092, 17.632404], [5.442322, 2.622092, 1.959156], [5.442322, 2.622092, 9.79578], [5.442322, 2.622092, 17.632404], [2.705322, 0.114908, 5.877468], [2.705322, 0.114908, 13.714092], [0.031678, 2.851908, 5.877468], [0.031678, 2.851908, 13.714092], [0.031678, 2.851908, 21.550716], [1.185465, 1.547628, 23.105218], [1.185465, 1.547628, 30.858923], [1.185465, 1.547628, 38.612628], [3.854734, 1.126295, 23.760434], [3.854734, 1.126295, 31.514139], [3.854734, 1.126295, 39.267844], [3.854734, 1.126295, 0.271292], [1.619266, 4.347705, 23.217851], [1.619266, 4.347705, 30.971556], [1.619266, 4.347705, 38.725261], [4.288535, 3.926372, 23.873066], [4.288535, 3.926372, 31.626771], [4.288535, 3.926372, 39.380476], [4.288535, 3.926372, 0.383924], [0.451453, 0.141553, 25.427568], [0.451453, 0.141553, 33.181273], [0.451453, 0.141553, 40.934978], [2.295692, 2.773891, 25.427568], [2.295692, 2.773891, 33.181273], [2.295692, 2.773891, 40.934978], [1.185465, 1.547628, 27.749919], [1.185465, 1.547628, 35.503624], [1.185465, 1.547628, 43.257329], [3.854734, 1.126295, 27.094703], [3.854734, 1.126295, 34.848408], [3.854734, 1.126295, 42.602113], [1.619266, 4.347705, 27.637286], [1.619266, 4.347705, 35.390991], [1.619266, 4.347705, 43.144696], [4.288535, 3.926372, 26.98207], [4.288535, 3.926372, 34.735775], [4.288535, 3.926372, 42.48948], [5.022547, 5.332447, 21.550716], [5.022547, 5.332447, 29.304421], [5.022547, 5.332447, 37.058126], [5.022547, 5.332447, 44.811831], [3.178308, 2.700109, 29.304421], [3.178308, 2.700109, 37.058126], [3.178308, 2.700109, 44.811831], [-0.0, 0.0, 23.489142], [-0.0, 0.0, 31.242847], [-0.0, 0.0, 38.996552], [2.737, 2.737, 23.489142], [2.737, 2.737, 31.242847], [2.737, 2.737, 38.996552], [2.737, 2.737, -0.0], [-0.0, 0.0, 27.365995], [-0.0, 0.0, 35.1197], [-0.0, 0.0, 42.873405], [2.737, 2.737, 27.365995], [2.737, 2.737, 35.1197], [2.737, 2.737, 42.873405], [2.772348, 5.310614, 25.427568], [2.772348, 5.310614, 33.181273], [2.772348, 5.310614, 40.934978], [5.46014, 2.621721, 25.427568], [5.46014, 2.621721, 33.181273], [5.46014, 2.621721, 40.934978], [2.701652, 0.163386, 21.550716], [2.701652, 0.163386, 29.304421], [2.701652, 0.163386, 37.058126], [2.701652, 0.163386, 44.811831], [0.01386, 2.852279, 29.304421], [0.01386, 2.852279, 37.058126], [0.01386, 2.852279, 44.811831]]}, "structure_after_relaxing_A": {"symbols": ["O", "O", "O", "O", "O", "O", "O", "O", "O", "O", "O", "O", "O", "O", "O", "O", "O", "O", "O", "O", "O", "O", "O", "O", "O", "O", "O", "O", "O", "O", "O", "O", "O", "Ga", "Ga", "Ga", "Ga", "Ga", "Ga", "Ga", "Ga", "Ga", "Ga", "Ga", "La", "La", "La", "La", "La", "La", "La", "La", "La", "La", "La", "O", "O", "O", "O", "O", "O", "O", "O", "O", "O", "O", "O", "O", "O", "O", "O", "O", "O", "O", "O", "O", "O", "O", "O", "O", "O", "O", "O", "O", "O", "O", "O", "O", "O", "O", "O", "O", "O", "O", "Sb", "Sb", "Sb", "Sb", "Sb", "Sb", "Sb", "Sb", "Sb", "Sb", "Sb", "Sb", "Sb", "Na", "Na", "Na", "Ag", "Ag", "Ag", "Na", "Na", "Na", "Na", "Ag", "Ag", "Ag"], "cell": [[5.474, 0.0, 0.0], [0.0, 5.474, 0.0], [0.0, 0.0, 46.750257]], "positions": [[1.175341, 1.610341, 46.61231], [1.229824, 1.510123, 7.553144], [1.215547, 1.524619, 15.390589], [3.966824, 1.226877, 8.120104], [3.951261, 1.212947, 15.949757], [1.63451, 4.391442, 46.601055], [1.507176, 4.247123, 7.553144], [1.511733, 4.253637, 15.377656], [4.244176, 3.963877, 8.120104], [4.251171, 3.958609, 15.928169], [0.324115, 0.061874, 1.961139], [0.366692, 0.04359, 9.79578], [0.35441, 0.012355, 17.606755], [2.403871, 2.781685, 1.947449], [2.370308, 2.78059, 9.79578], [2.402594, 2.789643, 17.607218], [1.271763, 1.489505, 4.192456], [1.229824, 1.510123, 12.038416], [1.259949, 1.469728, 19.75374], [3.999576, 1.288316, 3.67396], [3.966824, 1.226877, 11.471456], [4.066457, 1.319084, 19.294838], [1.472856, 4.21702, 4.192612], [1.507176, 4.247123, 12.038416], [1.428855, 4.15851, 19.810983], [4.196032, 4.013724, 3.667507], [4.244176, 3.963877, 11.471456], [4.210474, 3.995898, 19.334008], [5.115868, 5.43975, 5.878622], [5.107308, 5.43041, 13.714092], [3.100318, 2.705982, 5.895553], [3.103692, 2.69341, 13.714092], [3.08379, 2.598794, 21.603343], [0.003653, 0.012437, -0.128513], [0.0, 0.0, 7.836624], [-0.004286, 0.000686, 15.668036], [2.737, 2.737, 7.836624], [2.743006, 2.742964, 15.667227], [-0.009372, 0.007681, 3.913931], [0.0, 0.0, 11.754936], [0.018968, 0.001368, 19.565507], [2.748627, 2.754869, 3.962648], [2.737, 2.737, 11.754936], [2.726045, 2.71995, 19.560114], [2.731124, 5.415599, 1.999837], [2.768678, 5.359092, 9.79578], [2.767889, 5.382545, 17.675167], [5.446223, 2.634854, 2.006555], [5.442322, 2.622092, 9.79578], [5.462449, 2.645982, 17.591882], [2.7105, 0.10503, 5.888287], [2.705322, 0.114908, 13.714092], [0.031418, 2.843534, 5.889631], [0.031678, 2.851908, 13.714092], [0.023334, 2.823215, 21.28902], [1.11718, 1.565061, 23.183973], [1.185465, 1.547628, 30.858923], [1.184701, 1.539609, 38.59997], [3.823604, 1.071646, 23.886131], [3.854734, 1.126295, 31.514139], [3.849629, 1.122222, 39.258727], [3.967943, 1.285507, 0.356539], [1.545628, 4.255918, 23.117788], [1.619266, 4.347705, 30.971556], [1.611812, 4.341293, 38.710543], [4.359114, 3.802318, 23.749445], [4.288535, 3.926372, 31.626771], [4.283218, 3.922526, 39.370925], [4.226521, 4.01238, 0.404074], [0.46683, 0.064255, 25.437549], [0.451453, 0.141553, 33.181273], [0.453379, 0.134972, 40.938375], [2.294432, 2.841771, 25.440535], [2.295692, 2.773891, 33.181273], [2.273418, 2.773136, 40.911874], [1.185955, 1.53994, 27.736693], [1.185465, 1.547628, 35.503624], [1.18363, 1.5486, 43.268106], [3.862043, 1.128476, 27.088339], [3.854734, 1.126295, 34.848408], [3.845835, 1.125477, 42.558575], [1.617287, 4.339438, 27.671856], [1.619266, 4.347705, 35.390991], [1.618055, 4.332117, 43.140608], [4.281413, 3.927077, 26.987844], [4.288535, 3.926372, 34.735775], [4.27697, 3.918978, 42.462806], [5.062163, 5.438355, 21.607785], [5.015047, 5.335996, 29.305371], [5.022547, 5.332447, 37.058126], [5.023374, 5.330332, 44.784836], [3.183597, 2.68554, 29.305336], [3.178308, 2.700109, 37.058126], [3.194921, 2.658928, 44.769892], [-0.02774, -0.023658, 23.516324], [0.0, 0.0, 31.242847], [-0.001442, -0.003151, 39.003258], [2.732627, 2.684719, 23.513589], [2.737, 2.737, 31.242847], [2.73125, 2.733457, 38.990038], [2.736979, 2.782382, -0.093297], [-4.1e-05, -0.011046, 27.377815], [0.0, 0.0, 35.1197], [-0.015011, -0.007614, 42.887472], [2.736857, 2.732642, 27.378266], [2.737, 2.737, 35.1197], [2.732307, 2.728259, 42.835042], [2.758549, 5.27526, 25.494604], [2.772348, 5.310614, 33.181273], [2.767907, 5.301261, 40.927128], [5.453497, 2.595252, 25.466076], [5.46014, 2.621721, 33.181273], [5.446225, 2.608836, 40.930107], [2.705853, 0.08158, 21.291236], [2.702065, 0.165718, 29.326507], [2.701652, 0.163386, 37.058126], [2.698917, 0.143584, 44.782874], [0.016769, 2.848127, 29.314213], [0.01386, 2.852279, 37.058126], [0.05567, 2.863766, 44.853155]]}}, "run_times": ["r²SCAN relaxation of a strained layer in the DFT code, 4 runs (20 atoms): 23 to 52 s each on 16 vCPUs (AMD EPYC).", "r²SCAN bands and permittivity of a strained layer in the DFT code, 2 runs (20 atoms): 66 to 111 s each on 16 vCPUs (AMD EPYC, Intel Xeon).", "r²SCAN, HSE06, dielectric-dependent hybrid and spin–orbit levels of a strained layer in the DFT code, 2 runs (20 atoms): 93 to 197 s each on 16 vCPUs (AMD EPYC, Intel Xeon).", "r²SCAN relaxation of the superlattice (120 atoms): 727 s on 16 vCPUs (Intel Xeon)."]}